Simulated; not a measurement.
{"formula": "Li3Sb", "space_group": "Fm-3m", "property": "band gap", "method": {"name": "HSE06, without phonons or spin–orbit coupling, but for the values that name the coupling", "program": "dft", "known_error": "In our tests on 150 semiconductors to which it gave 1 to 4 eV, HSE06 missed the measured gap by 0.3 eV on average, and was up to about 1 eV too narrow in ionic ones."}, "notes": ["HSE06's band edges were sought on its k-mesh, at points where the ground state's bands lie at or near their edges, and where its own levels pointed to a narrower gap. So a place that symmetry doesn't fix is usually taken from those bands, and is only rough.", "The change that spin–orbit coupling makes to the gap is from HSE06 made self-consistent with it.", "In our tests on 16 gaps under 4 eV, HSE06 with the coupling was 0.2 eV narrower than measured on average, and it can be 1 eV narrower in an ionic crystal.", "Coordinates of k are in the reciprocal axes of the conventional cell.", "The remaining notes are on the crystal's structure and ground state.", "A real form can lie above another if it is made at high pressure or temperature. DFT can also misrank two forms, as r²SCAN puts rutile above anatase, and hcp Co above bcc."], "structure": {"cell": {"a": 6.546}, "sites": [["Li", "4a", 0, 0, 0], ["Li", "8c", 0.25, 0.25, 0.25], ["Sb", "4b", 0.5, 0.5, 0.5]], "relaxed_in": "r²SCAN", "starting_structure": "a measured one from the Crystallography Open Database"}, "values": {"band_gap_eV": 1.19, "gap_type": "indirect", "valence_top_at": "near k = (0.18, 0.18, 0)", "conduction_bottom_at": "X", "least_direct_gap_eV": 3.03, "least_direct_gap_at": "Γ", "band_gap_with_spin_orbit_eV": 0.98, "least_direct_gap_with_spin_orbit_eV": 2.82}, "measured": ["Measured: band gap 1.25 eV (β).", "Measured on Li3Sb (Fm-3m): smallest direct gap 3.1 eV (film, optical)."], "ground_state": {"method": "r²SCAN", "program": "dft", "energy_above_hull_meV_per_atom": 10, "band_gap_eV": 1.1, "band_gap_with_spin_orbit_eV": 0.91, "magnetic_order": "none"}, "notes_on_the_results": {"notes": ["The remaining notes are on the crystal's structure and ground state.", "The crystal lies 10 meV per atom above another structure of this formula, a measured one (COD 1010289) in space group P6_3/mmc."]}, "run_times": {"this_property": ["HSE06 single point with band energies, 2 runs (4 atoms): 5 s (4×4×4 k-mesh, bands at 1 k-point) and 14 s (6×6×6 k-mesh, bands at 2 k-points) on 16 vCPUs (AMD EPYC).", "HSE06+SOC single point with band energies (4 atoms, 4×4×4 k-mesh, bands at 1 k-point): 18 s on 16 vCPUs (AMD EPYC).", "Together these used 9.9 vCPU-minutes."]}}